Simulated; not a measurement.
{"formula": "Cs2AuF6", "space_group": "I4/mmm", "property": "relaxed structure and formation energy", "method": {"name": "r²SCAN", "program": "our DFT code", "known_error": "On oxides and halides in our tests, it missed measured formation enthalpies by 0.07 eV per atom and volumes by 1% on average. Its competing phases and elements may have used any of our builds. Put on one zero, their energies agreed within 0.13 meV per atom in nine of ten, but about one magnetic run in fifty ended in another state."}, "notes": ["A learned potential took the relaxation's first steps, and DFT finished it. No distortion of lower symmetry was looked for, except any that an order of spins or orbitals brings, so the crystal may be unstable against one.", "The values with spin–orbit coupling rest on a further run, with no atom moved and the spins started along c. All the others leave it out. In our tests on six compounds, our DFT code and VASP differed by 0.01 eV per atom on average in the coupling's effect on the formation energy.", "The hull is built from a list of measured and predicted phases of these elements, in the same method. Most of those were relaxed by a learned potential and then loosely by DFT, which in a few left the potential's cell as it was.", "In our tests the cohesive energies of 22 transition metals missed by 0.4 eV per atom on average, and a compound carries its elements' errors in proportion.", "A label such as F1 counts that element's sites, in the structure's order.", "The formation energy is relative to bcc Cs, fcc Au and F₂ molecules.", "Its gap is called direct or indirect in the zone of the magnetic cell, which is twice as large as the crystal's primitive cell and folds its bands.", "r²SCAN can choose the wrong magnetic order, or give one to a crystal that really has none."], "caution": "Some of these results are doubtful; see the notes after them.", "values": {"formation_energy_eV_per_atom": -2.068, "energy_above_hull_meV_per_atom": 15, "cohesive_energy_eV_per_atom": 3.19, "band_gap_eV": 0.76, "gap_is_direct": false, "least_direct_gap_eV": 0.78, "density_g_per_cm3": 5.12, "volume_Å3_per_atom": 20.8, "magnetic_order": "antiferromagnetic", "kind_of_order_is_decided_in_this_method": true, "net_moment_μB_per_formula_unit": 0.0, "formation_energy_with_spin_orbit_eV_per_atom": -2.089, "band_gap_with_spin_orbit_eV": 0.74, "dimensions_of_bonding": 3, "is_polar": false, "nearest_neighbours_Å": {"Au–F": 1.92, "Cs–F": 3.19}, "neighbours": {"Cs": "12 F (8 at 3.19 and 4 at 3.29 Å) [CsF₁₂ cuboctahedron]", "Au": "6 F (2 at 1.92 and 4 at 2.06 Å) [AuF₆ octahedron]", "F1": "1 Au at 1.92 Å and 4 Cs at 3.29 Å", "F2": "1 Au at 2.06 Å and 4 Cs at 3.19 Å"}, "shortest_distances_of_other_pairs_Å": {"Cs–Au": 3.94}, "lowest_mixture_of_other_formulas": [{"formula": "Cs3AuF7", "space_group": "P4/mbm", "share_of_atoms": 0.611, "formation_energy_eV_per_atom": -2.214, "structure_is_from": "Alexandria"}, {"formula": "CsAuF6", "space_group": "R-3", "share_of_atoms": 0.222, "formation_energy_eV_per_atom": -1.72, "structure_is_from": "our own calculations"}, {"formula": "CsAuF4", "space_group": "Immm", "share_of_atoms": 0.167, "formation_energy_eV_per_atom": -1.966, "structure_is_from": "the Materials Project"}], "energy_above_that_mixture_meV_per_atom": -5}, "structure": {"cell": {"a": 6.567, "c": 8.683}, "sites": [["Cs", "4d", 0, 0.5, 0.25], ["Au", "2a", 0, 0, 0], ["F", "4e", 0, 0, 0.2209], ["F", "8h", 0.2214, 0.2214, 0]], "relaxed_in": "r²SCAN", "before_relaxation": {"source": "a calculated one from the Alexandria database", "space_group": "Fm-3m", "cell": {"a": 9.249}, "sites": [["Cs", "8c", 0.25, 0.25, 0.25], ["Au", "4a", 0, 0, 0], ["F", "24e", 0.2213, 0, 0]]}}, "notes_on_the_results": {"notes": ["The crystal's relaxation began in space group Fm-3m with 9 atoms in the primitive cell, and didn't keep that symmetry.", "The crystal lies 15 meV per atom above another structure of this formula, one from Alexandria in space group C2/m. That structure has a formation energy of −2.083 eV per atom and 19.2 Å³ per atom, and is listed with 9 atoms in its primitive cell. On its own mesh of k-points, that structure's gap is 1.1 eV in r²SCAN (a full calculation may find another magnetic order, and a gap that differs by about 1 eV).", "The starting structure's symmetry leaves electrons in a partly filled degenerate level, so strains that split it were tried too, and led to this state.", "Without a U, the gap in r²SCAN of a compound with moments on an open d shell can be several times too narrow."]}, "run_times": {"relaxation_and_ground_state": ["The learned potential PET-MAD, first guess at the structure, which DFT may not use (9 atoms): 14 s on 4 vCPUs (Intel Xeon).", "Our DFT code, r²SCAN single point, 18 runs: from 7 s (9 atoms, 4×4×4 k-mesh, spin-polarised) to 27 s (9 atoms, 8×8×8 k-mesh, spin-polarised) on 4 vCPUs (Intel Xeon), summing to 3.9 min.", "Our DFT code, r²SCAN single point, 2 runs (spin-polarised): 10 s (18 atoms, 108 k-points) and 54 s (36 atoms, 64 k-points, light settings) on 16 vCPUs (Intel Xeon).", "Our DFT code, r²SCAN relaxation, 2 runs (9 atoms, spin-polarised): 9 s (6×6×6 k-mesh, 5 steps) and 18 s (192 k-points, 11 steps) on 16 vCPUs (Intel Xeon).", "Our DFT code, r²SCAN single point with band energies, 3 runs (18 atoms, spin-polarised): from 9 s (108 k-points, bands at 19 k-points) to 26 s (108 k-points, bands at 76 k-points) on 16 vCPUs (Intel Xeon), summing to 48 s.", "Our DFT code, r²SCAN+SOC single point with band energies (18 atoms, 32 k-points, bands at 12 k-points): 17 s on 16 vCPUs (Intel Xeon).", "Together these used 58 vCPU-minutes."]}}